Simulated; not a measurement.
{"formula": "PtVO4", "space_group": "I4_1md", "property": "surface energy and band edges", "of": {"face": "(1 1 0)", "termination": "2 O, with PtV at 0.87 Å beneath it as cut"}, "method": {"name": "r²SCAN on a slab, with HSE06 for the band edges that are marked so", "program": "dft", "known_error": "Magnets with a gap are untested, and on ten faces of other crystals ionisation energies were on average 0.8 eV too low in r²SCAN and 0.4 eV off in HSE06, and up to 1.7 and 1.1 too low."}, "notes": ["The slab was started in the crystal's magnetic order, and no other was tried at the face.", "The moments are sizes, for each element's outermost atoms, however deep those lie. Each is within a sphere whose radius is about 0.4 of its atom's shortest bond, so a change in that bond at the face changes the value by that alone.", "The cut breaks 7.3 Pt–O (1.98 Å) and 7.3 V–O (1.93 Å) bonds per nm², for the two new faces together.", "The slab's atoms weren't shaken in DFT, so any distortion that orders the orbitals at the face may have been missed. In our tests with a U on six faces whose ions have a choice of orbitals, shaking lowered two surface energies, by 12 and 23%.", "The slab is bare and stoichiometric. A learned potential (PET-OMat) chose its cut and starting positions, from which r²SCAN relaxed it, with its middle held. A reconstruction may have been missed.", "The values leave out spin–orbit coupling.", "The remaining notes are on the crystal's structure and ground state.", "r²SCAN can choose the wrong magnetic order, or give one to a crystal that really has none."], "caution": "The crystal's structure or ground state is in some doubt; see the notes after the results.", "structure": {"cell": {"a": 6.37, "c": 6.118}, "sites": [["Pt", "4a", 0, 0, 0], ["V", "4a", 0, 0, 0.4966], ["O", "8b", 0, 0.3026, 0.5043], ["O", "8b", 0, 0.3102, 0.9894]], "relaxed_in": "r²SCAN", "starting_structure": "a calculated one from the Open Quantum Materials Database", "slab": {"atoms": 120, "thickness_A": 22.5, "surface_cell": {"a": 5.44, "b": 10.22, "gamma": 82.0}}}, "values": {"surface_energy_J_per_m2": 1.04, "ionisation_energy_eV": 6.52, "electron_affinity_eV": 5.82, "ionisation_energy_hse06_eV": 7.23, "electron_affinity_hse06_eV": 5.15, "gap_at_face_eV": 0.7, "tensile_surface_stress_averaged_over_directions_N_per_m": 1.7, "outer_atoms_move_out_from_slab_middle_A": {"O": 0.06}, "moment_within_spheres_of_topmost_atoms_μB": {"V": 0.01}, "their_moment_within_spheres_in_the_crystal_μB": {"V": 0.83}}, "ground_state": {"method": "r²SCAN", "program": "dft", "energy_above_hull_meV_per_atom": 37, "magnetic_order": "antiferromagnetic"}, "notes_on_the_results": {"notes": ["The remaining notes are on the crystal's structure and ground state.", "Without a U, the gap in r²SCAN of a compound with moments on an open d shell can be several times too narrow."]}, "run_times": {"this_property": ["The learned potential PET-OMat, first guess at the structure, which DFT may not use (24 atoms): 10 s on 4 vCPUs (AMD EPYC).", "The learned potential PET-OMat, screening and relaxations of candidate slabs, 4 runs: from 1.9 min (at most 96 atoms, 1 face) to 5.6 min (at most 96 atoms, 8 faces) on 16 vCPUs, summing to 16 min.", "r²SCAN relaxation in a fixed cell, 8 runs (spin-polarised, cell with vacuum): from 89 s (96 atoms, 9 k-points, 7 steps) to 12 min (96 atoms, 15 k-points, 10 steps) on 16 vCPUs, summing to 43 min.", "r²SCAN relaxation in a fixed cell, 2 runs (144 atoms, spin-polarised, cell with vacuum): 7.3 min (30 k-points, 8 steps) and 14 min (28 k-points, 7 steps) on 32 vCPUs (AMD EPYC).", "r²SCAN single point, 20 runs (spin-polarised): from 29 s (24 atoms, 144 k-points) to 21 min (144 atoms, 63 k-points, cell with vacuum) on 16 vCPUs, summing to 99 min.", "r²SCAN single point, 2 runs (144 atoms, 60 k-points, spin-polarised, cell with vacuum): 18 to 22 min each on 32 vCPUs (Intel Xeon).", "r²SCAN single point with band energies, 4 runs (spin-polarised): from 11 s (24 atoms, 108 k-points, bands at 1 k-point) to 15 min (144 atoms, 63 k-points, bands at 16 k-points, cell with vacuum) on 16 vCPUs (AMD EPYC), summing to 30 min.", "r²SCAN single point with band energies (24 atoms, 30 k-points, bands at 1 k-point, spin-polarised): 49 s on 4 vCPUs (Intel Xeon).", "r²SCAN single point with band energies (144 atoms, 60 k-points, bands at 22 k-points, spin-polarised, cell with vacuum): 24 min on 32 vCPUs (Intel Xeon).", "HSE06 single point with band energies (24 atoms, 30 k-points, bands at 4 k-points, spin-polarised): 62 s on 16 vCPUs (AMD EPYC).", "HSE06 single point, 3 runs (spin-polarised, cell with vacuum): from 4.3 min (96 atoms, 4 k-points) to 24 min (96 atoms, 8 k-points) on 16 vCPUs, summing to 36 min.", "HSE06 single point (96 atoms, 12 k-points, spin-polarised, cell with vacuum): 12 min on 32 vCPUs (AMD EPYC).", "Together these used 112 vCPU-hours.", "These runs were for 4 cuts of its faces together."]}}